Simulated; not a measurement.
{"formula": "Au8ZnAl2", "space_group": "C2/m", "property": "orbital make-up of the electronic states", "method": {"name": "r²SCAN, with Löwdin's projections of the states", "program": "our DFT code", "known_error": "In our tests on 61 crystals, our DFT code and VASP agreed within 0.05 eV on a centre and 1 point on a share nine times in ten, but another choice of orbitals often changes a share by 10 to 60% of itself, and typically moves a centre by 0.1 eV, or by 0.3 for an early metal's d and 0.7 for a metal's p."}, "notes": ["Our DFT code projects the states on free atoms' orbitals, made orthogonal by Löwdin's method, and our own script averages over energy, so counts and shares are approximate.", "A shell's centre is the mean energy of the middle 80% of its filled states, over all its element's atoms, and its marks are the means around their 10% and 90% points. Its count includes its share of the bonds, so a formally empty shell has one too.", "In our tests against measurement (in arXiv:1505.05245 and arXiv:2007.11150), r²SCAN put the d states of Zn and Cd 1.6 to 3.2 eV too high.", "Energies are from the Fermi level, and states are counted down to −12 eV, or −17 for Zn 3d and Al 3p. A shell may have gaps between its marks, so its centre is a mean and needn't be a level. Weight in a distant band can pull a mark far out, and the centre too.", "Densities of states are of both spins, and are converged to about 5%, except beside narrow peaks and in dips. Those at the Fermi level are averaged over about 0.1 eV, so beside a steep edge they take in its tail.", "These states are calculated without spin–orbit coupling, which would split Au 5d."], "caution": "Some of these results are doubtful; see the notes after them.", "structure": {"cell": {"a": 17.395, "b": 3.352, "c": 6.935, "beta": 109.09}, "sites": [["Au", "4i", 0.0842, 0, 0.4343], ["Au", "4i", 0.1747, 0, 0.9905], ["Au", "4i", 0.3019, 0, 0.6684], ["Au", "4i", 0.4549, 0, 0.237], ["Zn", "2a", 0, 0, 0], ["Al", "4i", 0.3141, 0, 0.3018]], "relaxed_in": "r²SCAN", "starting_structure": "a calculated one from the Alexandria database"}, "values": {"filled_shells": {"Au 5d": {"electrons_per_atom": 9.7, "centre_eV": -4.98, "lower_mark_eV": -6.8, "upper_mark_eV": -3.3}, "Zn 3d": {"electrons_per_atom": 10.0, "centre_eV": -7.58, "lower_mark_eV": -7.9, "upper_mark_eV": -6.6}, "Al 3p": {"electrons_per_atom": 2.5, "centre_eV": -4.71, "lower_mark_eV": -8.2, "upper_mark_eV": -0.8}}, "states_at_the_fermi_level_per_eV_per_atom": 0.19, "mean_states_per_eV_per_atom_in_ranges_from_the_fermi_level": {"−1.5 to 0 eV": 0.25, "−0.3 to 0 eV": 0.21, "0 to 0.3 eV": 0.19, "0 to 1.5 eV": 0.29}, "shares_at_the_fermi_level_percent": {"Al 3p": 25, "Au 5d": 18, "the rest": 57}, "states_at_the_fermi_level_per_eV_per_atom_of_its_element": {"Au 5d": 0.049, "Zn 3d": 0.004, "Al 3p": 0.26}}, "ground_state": {"method": "r²SCAN", "program": "our DFT code", "energy_above_hull_meV_per_atom": 42, "magnetic_order": "none"}, "notes_on_the_results": {"notes": ["Within 1.5 eV of the Fermi level the density of states, per eV and atom and averaged over about 0.1 eV, is highest (0.35) at +1.25 eV. Within 1.5 eV of the Fermi level it is lowest (0.18) at +0.20 eV.", "The rest of the states lies in shells that aren't named, such as most elements' outer s, or in no orbital, as between the atoms. At the Fermi level it is so large that the named shells are a poor description. Most metals' empty p shells aren't projected on, so their neighbours' counts and shares take in part of that weight.", "The remaining notes are on the crystal's structure and ground state.", "Started from a learned potential's guess instead, DFT relaxes the crystal into another form, with space group C2/m and 16.81 Å³ per atom, which is 24 meV per atom lower.", "Another structure of this formula, one from Alexandria in space group P-1, lies 33 meV per atom below the crystal."]}, "run_times": {"this_property": ["Our DFT code, r²SCAN single point with density of states (11 atoms, 726 k-points, 4,000-point k-mesh for the density of states): 58 s on 16 vCPUs (AMD EPYC)."]}}